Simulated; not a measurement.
{"series": "elimination from an adsorbed fragment, as the reaction changes (crystal: Si; face: (001)-2×1 with unrebonded SB steps; cover of the other sites: H; site: two neighbouring atoms of a step's edge)", "what_changes": "the reaction", "about": "These values are gathered from the members' own records, and the series may have further members that aren't given here. A pair of members is compared in the methods that have both. The methods disagree on it if two put it in opposite orders, each by more than any stated margin, and it's otherwise too close to tell if one is within that margin. Signs are counted likewise. A percentage is null where the mean size is within the margin. Agreement between methods doesn't show that they're right.", "quantities": [{"quantity": "the barrier from the lowest earlier minimum on the surface to the saddle, in eV", "methods_and_checks": [{"for": ["AsH₂* + H* → AsH* + H₂(g), at two neighbouring atoms of a step's edge (Si–AsH₂ and Si–H)", "PH₂* + H* → PH* + H₂(g), at two neighbouring atoms of a step's edge (Si–PH₂ and Si–H)", "SiH₂CH₃* + H* → SiH₂* + CH₄(g), at two neighbouring atoms of a step's edge (Si–SiH₂CH₃ and Si–H)", "SiH₂Cl* + H* → SiH₂* + HCl(g), at two neighbouring atoms of a step's edge (Si–SiH₂Cl and Si–H)", "Si₂H₅* + H* → SiH₂* + SiH₄(g), at two neighbouring atoms of a step's edge (Si–Si₂H₅ and Si–H)"], "about": "Plane-wave PAW DFT on slabs in the DFT code, with no zero-point terms. A learned potential proposed the structures, r²SCAN+rVV10 converged them, and any other method is a single point on those. This sort of step hasn't been checked against measurements. Where 17 of our saddles' energies from the gas were set against experiments, mostly for small molecules on silicon and metals, r²SCAN+rVV10 was off by 0.38 eV on average (70% of their mean size), and too low in 16. On the same structures the error was 0.30 eV (55%) in rev-vdW-DF2, 0.28 eV (51%) in RPBE. RPBE has no dispersion term, so can put a state that dispersion binds, as it does a large adsorbed molecule, far too high. The methods' agreement is therefore also counted without it. A value “on a cluster” is a hybrid's on the slab, corrected to the named method on a cluster that is cut from it, and so isn't independent of that hybrid's."}, {"for": ["BH₂* + H* → BH* + H₂(g), at two neighbouring atoms of a step's edge (Si–BH₂ and Si–H)", "GeH₃* + H* → GeH₂* + H₂(g), at two neighbouring atoms of a step's edge (Si–GeH₃ and Si–H)", "SiCl₃* + H* → SiCl₂* + HCl(g), at two neighbouring atoms of a step's edge (Si–SiCl₃ and Si–H)", "SiH₃* + H* → SiH₂* + H₂(g), at two neighbouring atoms of a step's edge (Si–SiH₃ and Si–H)"], "about": "Plane-wave PAW DFT on slabs in the DFT code, with no zero-point terms. A learned potential proposed the structures, r²SCAN+rVV10 converged them, and any other method is a single point on those. This sort of step hasn't been checked against measurements. Where 17 of our saddles' energies from the gas were set against experiments, mostly for small molecules on silicon and metals, r²SCAN+rVV10 was off by 0.38 eV on average (70% of their mean size), and too low in 16. On the same structures the error was 0.30 eV (55%) in rev-vdW-DF2, 0.28 eV (51%) in RPBE. RPBE has no dispersion term, so can put a state that dispersion binds, as it does a large adsorbed molecule, far too high. The methods' agreement is therefore also counted without it."}], "members": [{"member": "AsH₂* + H* → AsH* + H₂(g), at two neighbouring atoms of a step's edge (Si–AsH₂ and Si–H)", "r²SCAN+rVV10": 1.99, "HSE06-D3(BJ)": 2.04, "rev-vdW-DF2": 1.85, "RPBE": 1.93}, {"member": "BH₂* + H* → BH* + H₂(g), at two neighbouring atoms of a step's edge (Si–BH₂ and Si–H)", "note": "Its own record lists a doubt. In its lowest product a fragment is also bonded to a further atom of the surface, and other members may have missed such a form.", "r²SCAN+rVV10": 2.59, "HSE06-D3(BJ)": 2.61, "rev-vdW-DF2": 2.39, "RPBE": 2.45}, {"member": "GeH₃* + H* → GeH₂* + H₂(g), at two neighbouring atoms of a step's edge (Si–GeH₃ and Si–H)", "note": "Its own record lists a doubt.", "r²SCAN+rVV10": 2.29, "HSE06-D3(BJ)": 2.29, "rev-vdW-DF2": 2.16, "RPBE": 2.2}, {"member": "PH₂* + H* → PH* + H₂(g), at two neighbouring atoms of a step's edge (Si–PH₂ and Si–H)", "r²SCAN+rVV10": 2.28, "HSE06-D3(BJ)": 2.35, "rev-vdW-DF2": 2.16, "RPBE": 2.24}, {"member": "SiCl₃* + H* → SiCl₂* + HCl(g), at two neighbouring atoms of a step's edge (Si–SiCl₃ and Si–H)", "note": "Its value was withheld."}, {"member": "SiH₂CH₃* + H* → SiH₂* + CH₄(g), at two neighbouring atoms of a step's edge (Si–SiH₂CH₃ and Si–H)", "note": "Its own record lists a doubt.", "r²SCAN+rVV10": 2.93, "HSE06-D3(BJ)": 2.85, "rev-vdW-DF2": 2.78, "RPBE": 2.87, "ωB97M-V on a cluster": 3.09}, {"member": "SiH₂Cl* + H* → SiH₂* + HCl(g), at two neighbouring atoms of a step's edge (Si–SiH₂Cl and Si–H)", "note": "Its value was withheld."}, {"member": "SiH₃* + H* → SiH₂* + H₂(g), at two neighbouring atoms of a step's edge (Si–SiH₃ and Si–H)", "note": "Its own record lists a doubt.", "r²SCAN+rVV10": 2.59, "HSE06-D3(BJ)": 2.67, "rev-vdW-DF2": 2.38, "RPBE": 2.49}, {"member": "Si₂H₅* + H* → SiH₂* + SiH₄(g), at two neighbouring atoms of a step's edge (Si–Si₂H₅ and Si–H)", "note": "Its own record lists a doubt.", "r²SCAN+rVV10": 2.69, "CCSD(T) on a cluster": 2.85, "HSE06-D3(BJ)": 2.63, "rev-vdW-DF2": 2.52, "RPBE": 2.6, "ωB97M-V on a cluster": 2.83}], "agreement": {"margin": 0.03, "all methods but RPBE and ωB97M-V on a cluster and CCSD(T) on a cluster": {"on_each_member's_sign": {"agree": 7, "disagree": 0}, "on_each_pair's_order": {"agree": 17, "disagree": 1, "too_close_to_tell": 3}}, "all methods": {"on_each_member's_sign": {"agree": 7, "disagree": 0}, "on_each_pair's_order": {"agree": 17, "disagree": 1, "too_close_to_tell": 3}}, "HSE06-D3(BJ) against r²SCAN+rVV10": {"on_each_member's_sign": {"agree": 7, "disagree": 0}, "on_each_pair's_order": {"agree": 17, "disagree": 1, "too_close_to_tell": 3}, "mean_difference": 0.0114, "mean_absolute_difference_as_percent_of_the_mean_size": 2.1, "mean_absolute_difference_in_changes_between_members_as_percent_of_their_mean_size": 20.1}, "rev-vdW-DF2 against r²SCAN+rVV10": {"on_each_member's_sign": {"agree": 7, "disagree": 0}, "on_each_pair's_order": {"agree": 19, "disagree": 0, "too_close_to_tell": 2}, "mean_difference": -0.16, "mean_absolute_difference_as_percent_of_the_mean_size": 6.5, "mean_absolute_difference_in_changes_between_members_as_percent_of_their_mean_size": 11.2}, "RPBE against r²SCAN+rVV10": {"on_each_member's_sign": {"agree": 7, "disagree": 0}, "on_each_pair's_order": {"agree": 19, "disagree": 0, "too_close_to_tell": 2}, "mean_difference": -0.0829, "mean_absolute_difference_as_percent_of_the_mean_size": 3.3, "mean_absolute_difference_in_changes_between_members_as_percent_of_their_mean_size": 10.4}, "ωB97M-V on a cluster against r²SCAN+rVV10": {"on_each_member's_sign": {"agree": 2, "disagree": 0}, "on_each_pair's_order": {"agree": 1, "disagree": 0}, "mean_difference": 0.15, "mean_absolute_difference_as_percent_of_the_mean_size": 5.3, "mean_absolute_difference_in_changes_between_members_as_percent_of_their_mean_size": 8.3}}}, {"quantity": "the largest rise on the whole way from the reactants to the products, any desorption included, in eV", "methods_and_checks": [{"for": ["AsH₂* + H* → AsH* + H₂(g), at two neighbouring atoms of a step's edge (Si–AsH₂ and Si–H)", "PH₂* + H* → PH* + H₂(g), at two neighbouring atoms of a step's edge (Si–PH₂ and Si–H)", "SiH₂CH₃* + H* → SiH₂* + CH₄(g), at two neighbouring atoms of a step's edge (Si–SiH₂CH₃ and Si–H)", "SiH₂Cl* + H* → SiH₂* + HCl(g), at two neighbouring atoms of a step's edge (Si–SiH₂Cl and Si–H)", "Si₂H₅* + H* → SiH₂* + SiH₄(g), at two neighbouring atoms of a step's edge (Si–Si₂H₅ and Si–H)"], "about": "Plane-wave PAW DFT on slabs in the DFT code, with no zero-point terms. A learned potential proposed the structures, r²SCAN+rVV10 converged them, and any other method is a single point on those. This sort of step hasn't been checked against measurements. Where 17 of our saddles' energies from the gas were set against experiments, mostly for small molecules on silicon and metals, r²SCAN+rVV10 was off by 0.38 eV on average (70% of their mean size), and too low in 16. On the same structures the error was 0.30 eV (55%) in rev-vdW-DF2, 0.28 eV (51%) in RPBE. RPBE has no dispersion term, so can put a state that dispersion binds, as it does a large adsorbed molecule, far too high. The methods' agreement is therefore also counted without it. A value “on a cluster” is a hybrid's on the slab, corrected to the named method on a cluster that is cut from it, and so isn't independent of that hybrid's."}, {"for": ["BH₂* + H* → BH* + H₂(g), at two neighbouring atoms of a step's edge (Si–BH₂ and Si–H)", "GeH₃* + H* → GeH₂* + H₂(g), at two neighbouring atoms of a step's edge (Si–GeH₃ and Si–H)", "SiCl₃* + H* → SiCl₂* + HCl(g), at two neighbouring atoms of a step's edge (Si–SiCl₃ and Si–H)", "SiH₃* + H* → SiH₂* + H₂(g), at two neighbouring atoms of a step's edge (Si–SiH₃ and Si–H)"], "about": "Plane-wave PAW DFT on slabs in the DFT code, with no zero-point terms. A learned potential proposed the structures, r²SCAN+rVV10 converged them, and any other method is a single point on those. This sort of step hasn't been checked against measurements. Where 17 of our saddles' energies from the gas were set against experiments, mostly for small molecules on silicon and metals, r²SCAN+rVV10 was off by 0.38 eV on average (70% of their mean size), and too low in 16. On the same structures the error was 0.30 eV (55%) in rev-vdW-DF2, 0.28 eV (51%) in RPBE. RPBE has no dispersion term, so can put a state that dispersion binds, as it does a large adsorbed molecule, far too high. The methods' agreement is therefore also counted without it."}], "members": [{"member": "AsH₂* + H* → AsH* + H₂(g), at two neighbouring atoms of a step's edge (Si–AsH₂ and Si–H)", "r²SCAN+rVV10": 1.99, "HSE06-D3(BJ)": 2.04, "rev-vdW-DF2": 1.85, "RPBE": 1.93}, {"member": "BH₂* + H* → BH* + H₂(g), at two neighbouring atoms of a step's edge (Si–BH₂ and Si–H)", "note": "Its own record lists a doubt. In its lowest product a fragment is also bonded to a further atom of the surface, and other members may have missed such a form.", "r²SCAN+rVV10": 2.59, "HSE06-D3(BJ)": 2.61, "rev-vdW-DF2": 2.39, "RPBE": 2.45}, {"member": "GeH₃* + H* → GeH₂* + H₂(g), at two neighbouring atoms of a step's edge (Si–GeH₃ and Si–H)", "note": "Its own record lists a doubt.", "r²SCAN+rVV10": 2.29, "HSE06-D3(BJ)": 2.29, "rev-vdW-DF2": 2.16, "RPBE": 2.2}, {"member": "PH₂* + H* → PH* + H₂(g), at two neighbouring atoms of a step's edge (Si–PH₂ and Si–H)", "r²SCAN+rVV10": 2.28, "HSE06-D3(BJ)": 2.35, "rev-vdW-DF2": 2.16, "RPBE": 2.24}, {"member": "SiCl₃* + H* → SiCl₂* + HCl(g), at two neighbouring atoms of a step's edge (Si–SiCl₃ and Si–H)", "note": "Its value was withheld."}, {"member": "SiH₂CH₃* + H* → SiH₂* + CH₄(g), at two neighbouring atoms of a step's edge (Si–SiH₂CH₃ and Si–H)", "note": "Its own record lists a doubt.", "r²SCAN+rVV10": 2.93, "HSE06-D3(BJ)": 2.85, "rev-vdW-DF2": 2.78, "RPBE": 2.87, "ωB97M-V on a cluster": 3.09}, {"member": "SiH₂Cl* + H* → SiH₂* + HCl(g), at two neighbouring atoms of a step's edge (Si–SiH₂Cl and Si–H)", "note": "Its value was withheld."}, {"member": "SiH₃* + H* → SiH₂* + H₂(g), at two neighbouring atoms of a step's edge (Si–SiH₃ and Si–H)", "note": "Its own record lists a doubt.", "r²SCAN+rVV10": 2.59, "HSE06-D3(BJ)": 2.67, "rev-vdW-DF2": 2.38, "RPBE": 2.49}, {"member": "Si₂H₅* + H* → SiH₂* + SiH₄(g), at two neighbouring atoms of a step's edge (Si–Si₂H₅ and Si–H)", "note": "Its own record lists a doubt.", "r²SCAN+rVV10": 2.69, "CCSD(T) on a cluster": 2.85, "HSE06-D3(BJ)": 2.63, "rev-vdW-DF2": 2.52, "RPBE": 2.6, "ωB97M-V on a cluster": 2.83}], "agreement": {"margin": 0.03, "all methods but RPBE and ωB97M-V on a cluster and CCSD(T) on a cluster": {"on_each_member's_sign": {"agree": 7, "disagree": 0}, "on_each_pair's_order": {"agree": 17, "disagree": 1, "too_close_to_tell": 3}}, "all methods": {"on_each_member's_sign": {"agree": 7, "disagree": 0}, "on_each_pair's_order": {"agree": 17, "disagree": 1, "too_close_to_tell": 3}}, "HSE06-D3(BJ) against r²SCAN+rVV10": {"on_each_member's_sign": {"agree": 7, "disagree": 0}, "on_each_pair's_order": {"agree": 17, "disagree": 1, "too_close_to_tell": 3}, "mean_difference": 0.0114, "mean_absolute_difference_as_percent_of_the_mean_size": 2.1, "mean_absolute_difference_in_changes_between_members_as_percent_of_their_mean_size": 20.1}, "rev-vdW-DF2 against r²SCAN+rVV10": {"on_each_member's_sign": {"agree": 7, "disagree": 0}, "on_each_pair's_order": {"agree": 19, "disagree": 0, "too_close_to_tell": 2}, "mean_difference": -0.16, "mean_absolute_difference_as_percent_of_the_mean_size": 6.5, "mean_absolute_difference_in_changes_between_members_as_percent_of_their_mean_size": 11.2}, "RPBE against r²SCAN+rVV10": {"on_each_member's_sign": {"agree": 7, "disagree": 0}, "on_each_pair's_order": {"agree": 19, "disagree": 0, "too_close_to_tell": 2}, "mean_difference": -0.0829, "mean_absolute_difference_as_percent_of_the_mean_size": 3.3, "mean_absolute_difference_in_changes_between_members_as_percent_of_their_mean_size": 10.4}, "ωB97M-V on a cluster against r²SCAN+rVV10": {"on_each_member's_sign": {"agree": 2, "disagree": 0}, "on_each_pair's_order": {"agree": 1, "disagree": 0}, "mean_difference": 0.15, "mean_absolute_difference_as_percent_of_the_mean_size": 5.3, "mean_absolute_difference_in_changes_between_members_as_percent_of_their_mean_size": 8.3}}}, {"quantity": "the reaction energy, in eV", "methods_and_checks": [{"for": ["AsH₂* + H* → AsH* + H₂(g), at two neighbouring atoms of a step's edge (Si–AsH₂ and Si–H)", "PH₂* + H* → PH* + H₂(g), at two neighbouring atoms of a step's edge (Si–PH₂ and Si–H)", "SiH₂CH₃* + H* → SiH₂* + CH₄(g), at two neighbouring atoms of a step's edge (Si–SiH₂CH₃ and Si–H)", "SiH₂Cl* + H* → SiH₂* + HCl(g), at two neighbouring atoms of a step's edge (Si–SiH₂Cl and Si–H)", "Si₂H₅* + H* → SiH₂* + SiH₄(g), at two neighbouring atoms of a step's edge (Si–Si₂H₅ and Si–H)"], "about": "Plane-wave PAW DFT on slabs in the DFT code, with no zero-point terms. A learned potential proposed the structures, r²SCAN+rVV10 converged them, and any other method is a single point on those. This sort of step hasn't been checked against measurements. Where 17 of our saddles' energies from the gas were set against experiments, mostly for small molecules on silicon and metals, r²SCAN+rVV10 was off by 0.38 eV on average (70% of their mean size), and too low in 16. On the same structures the error was 0.30 eV (55%) in rev-vdW-DF2, 0.28 eV (51%) in RPBE. RPBE has no dispersion term, so can put a state that dispersion binds, as it does a large adsorbed molecule, far too high. The methods' agreement is therefore also counted without it. A value “on a cluster” is a hybrid's on the slab, corrected to the named method on a cluster that is cut from it, and so isn't independent of that hybrid's."}, {"for": ["BH₂* + H* → BH* + H₂(g), at two neighbouring atoms of a step's edge (Si–BH₂ and Si–H)", "GeH₃* + H* → GeH₂* + H₂(g), at two neighbouring atoms of a step's edge (Si–GeH₃ and Si–H)", "SiCl₃* + H* → SiCl₂* + HCl(g), at two neighbouring atoms of a step's edge (Si–SiCl₃ and Si–H)", "SiH₃* + H* → SiH₂* + H₂(g), at two neighbouring atoms of a step's edge (Si–SiH₃ and Si–H)"], "about": "Plane-wave PAW DFT on slabs in the DFT code, with no zero-point terms. A learned potential proposed the structures, r²SCAN+rVV10 converged them, and any other method is a single point on those. This sort of step hasn't been checked against measurements. Where 17 of our saddles' energies from the gas were set against experiments, mostly for small molecules on silicon and metals, r²SCAN+rVV10 was off by 0.38 eV on average (70% of their mean size), and too low in 16. On the same structures the error was 0.30 eV (55%) in rev-vdW-DF2, 0.28 eV (51%) in RPBE. RPBE has no dispersion term, so can put a state that dispersion binds, as it does a large adsorbed molecule, far too high. The methods' agreement is therefore also counted without it."}], "members": [{"member": "AsH₂* + H* → AsH* + H₂(g), at two neighbouring atoms of a step's edge (Si–AsH₂ and Si–H)", "r²SCAN+rVV10": 0.93, "CCSD(T) on a cluster": 0.95, "HSE06-D3(BJ)": 0.95, "rev-vdW-DF2": 0.78, "RPBE": 0.68, "ωB97M-V on a cluster": 1.0}, {"member": "BH₂* + H* → BH* + H₂(g), at two neighbouring atoms of a step's edge (Si–BH₂ and Si–H)", "note": "Its own record lists a doubt. In its lowest product a fragment is also bonded to a further atom of the surface, and other members may have missed such a form.", "r²SCAN+rVV10": 1.5, "HSE06-D3(BJ)": 1.57, "rev-vdW-DF2": 1.4, "RPBE": 1.31}, {"member": "GeH₃* + H* → GeH₂* + H₂(g), at two neighbouring atoms of a step's edge (Si–GeH₃ and Si–H)", "note": "Its own record lists a doubt.", "r²SCAN+rVV10": 1.01, "HSE06-D3(BJ)": 1.03, "rev-vdW-DF2": 0.88, "RPBE": 0.78}, {"member": "PH₂* + H* → PH* + H₂(g), at two neighbouring atoms of a step's edge (Si–PH₂ and Si–H)", "r²SCAN+rVV10": 1.2, "CCSD(T) on a cluster": 1.24, "HSE06-D3(BJ)": 1.24, "rev-vdW-DF2": 1.04, "RPBE": 0.93, "ωB97M-V on a cluster": 1.29}, {"member": "SiCl₃* + H* → SiCl₂* + HCl(g), at two neighbouring atoms of a step's edge (Si–SiCl₃ and Si–H)", "note": "Its own record lists a doubt.", "r²SCAN+rVV10": 2.34, "HSE06-D3(BJ)": 2.31, "rev-vdW-DF2": 2.15, "RPBE": 1.73}, {"member": "SiH₂CH₃* + H* → SiH₂* + CH₄(g), at two neighbouring atoms of a step's edge (Si–SiH₂CH₃ and Si–H)", "note": "Its own record lists a doubt.", "r²SCAN+rVV10": 0.94, "HSE06-D3(BJ)": 0.94, "rev-vdW-DF2": 0.85, "RPBE": 0.47}, {"member": "SiH₂Cl* + H* → SiH₂* + HCl(g), at two neighbouring atoms of a step's edge (Si–SiH₂Cl and Si–H)", "note": "Its own record lists a doubt. Its largest rise ends at a product far above its lowest.", "r²SCAN+rVV10": 2.01, "HSE06-D3(BJ)": 1.98, "rev-vdW-DF2": 1.88, "RPBE": 1.54}, {"member": "SiH₃* + H* → SiH₂* + H₂(g), at two neighbouring atoms of a step's edge (Si–SiH₃ and Si–H)", "note": "Its own record lists a doubt.", "r²SCAN+rVV10": 1.14, "HSE06-D3(BJ)": 1.16, "rev-vdW-DF2": 1.03, "RPBE": 0.92}, {"member": "Si₂H₅* + H* → SiH₂* + SiH₄(g), at two neighbouring atoms of a step's edge (Si–Si₂H₅ and Si–H)", "note": "Its own record lists a doubt.", "r²SCAN+rVV10": 1.18, "CCSD(T) on a cluster": 1.22, "HSE06-D3(BJ)": 1.28, "rev-vdW-DF2": 1.09, "RPBE": 0.7, "ωB97M-V on a cluster": 1.23}], "agreement": {"margin": 0.03, "all methods but CCSD(T) on a cluster and RPBE and ωB97M-V on a cluster": {"on_each_member's_sign": {"agree": 9, "disagree": 0}, "on_each_pair's_order": {"agree": 32, "disagree": 0, "too_close_to_tell": 4}}, "all methods": {"on_each_member's_sign": {"agree": 9, "disagree": 0}, "on_each_pair's_order": {"agree": 29, "disagree": 4, "too_close_to_tell": 3}}, "HSE06-D3(BJ) against r²SCAN+rVV10": {"on_each_member's_sign": {"agree": 9, "disagree": 0}, "on_each_pair's_order": {"agree": 34, "disagree": 0, "too_close_to_tell": 2}, "mean_difference": 0.0233, "mean_absolute_difference_as_percent_of_the_mean_size": 2.7, "mean_absolute_difference_in_changes_between_members_as_percent_of_their_mean_size": 9.1}, "rev-vdW-DF2 against r²SCAN+rVV10": {"on_each_member's_sign": {"agree": 9, "disagree": 0}, "on_each_pair's_order": {"agree": 32, "disagree": 0, "too_close_to_tell": 4}, "mean_difference": -0.128, "mean_absolute_difference_as_percent_of_the_mean_size": 9.4, "mean_absolute_difference_in_changes_between_members_as_percent_of_their_mean_size": 7.4}, "RPBE against r²SCAN+rVV10": {"on_each_member's_sign": {"agree": 9, "disagree": 0}, "on_each_pair's_order": {"agree": 30, "disagree": 2, "too_close_to_tell": 4}, "mean_difference": -0.354, "mean_absolute_difference_as_percent_of_the_mean_size": 26.0, "mean_absolute_difference_in_changes_between_members_as_percent_of_their_mean_size": 32.0}, "CCSD(T) on a cluster against r²SCAN+rVV10": {"on_each_member's_sign": {"agree": 3, "disagree": 0}, "on_each_pair's_order": {"agree": 2, "disagree": 0, "too_close_to_tell": 1}, "mean_difference": 0.0333, "mean_absolute_difference_as_percent_of_the_mean_size": 3.0, "mean_absolute_difference_in_changes_between_members_as_percent_of_their_mean_size": 7.4}, "ωB97M-V on a cluster against r²SCAN+rVV10": {"on_each_member's_sign": {"agree": 3, "disagree": 0}, "on_each_pair's_order": {"agree": 2, "disagree": 0, "too_close_to_tell": 1}, "mean_difference": 0.07, "mean_absolute_difference_as_percent_of_the_mean_size": 6.3, "mean_absolute_difference_in_changes_between_members_as_percent_of_their_mean_size": 14.8}}}]}